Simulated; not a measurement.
{"formula": "Ni2SbTe2", "space_group": "P6_3/mmc", "property": "band gap", "method": {"name": "HSE06, without phonons or spin–orbit coupling, but for the values that name the coupling", "program": "dft", "known_error": "In our tests HSE06 closed several narrow gaps, of up to 0.3 eV, and an optical one of 0.75 eV. A zero can also be false where the real crystal has a lower symmetry."}, "notes": ["The calculation keeps the crystal's symmetry, so it could miss a gap that needs orbitals or charges to order, or atoms to pair."], "values": {"band_gap_eV": 0.0, "band_gap_with_spin_orbit_eV": 0.0}, "structure": {"cell": {"a": 3.889, "c": 15.902}, "sites": [["Ni", "4e", 0, 0, 0.1675], ["Sb", "2c", "1/3", "2/3", 0.25], ["Te", "4f", "1/3", "2/3", 0.5914]], "relaxed_in": "r²SCAN+rVV10", "starting_structure": "a measured one from the Crystallography Open Database"}, "ground_state": {"method": "r²SCAN+rVV10", "program": "dft", "energy_above_hull_meV_per_atom": 0, "band_gap_eV": 0.0, "band_gap_with_spin_orbit_eV": 0.0, "magnetic_order": "none"}, "notes_on_the_results": {"notes": ["When HSE06 is made self-consistent with spin–orbit coupling, there is still no gap."]}, "run_times": {"this_property": ["HSE06 single point with band energies (10 atoms, 98 k-points, bands at 4 k-points): 2.1 min on 16 vCPUs (AMD EPYC).", "HSE06 single point (10 atoms, 98 k-points): 26 s on 16 vCPUs (AMD EPYC).", "r²SCAN+SOC single point with band energies (10 atoms, 243 k-points, with a search for the band edges over many further k-points): 13 s on 16 vCPUs (AMD EPYC).", "HSE06+SOC single point with band energies (10 atoms, 98 k-points, bands at 2 k-points): 6.7 min on 32 vCPUs (AMD EPYC).", "r²SCAN single point, 2 runs (10 atoms): 8 s (72 k-points) and 20 s (676 k-points) on 4 vCPUs (AMD EPYC).", "r²SCAN single point with band energies (10 atoms, 300 k-points, bands at 123 k-points): 10 s on 16 vCPUs (AMD EPYC).", "Together these used 4.4 vCPU-hours."]}}